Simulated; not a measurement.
{"formula": "EuICl", "space_group": "Pnma", "property": "refractive index and optical absorption", "method": {"name": "r²SCAN+rVV10 by independent particles, moved to HSE06's gap, without excitons, local fields, phonons or spin–orbit coupling", "program": "dft", "known_error": "We have no test on magnets, and in our tests on 54 other crystals with direct gaps over 1.2 eV, it missed the refractive index measured below the gap by 3% on average."}, "notes": ["Spin–orbit coupling, which is left out, narrows the band gap by an estimated 0.28 eV, and may move the onsets by as much.", "The onsets share the error of HSE06's gap. In our tests on three rock-salt chalcogenides of divalent europium, HSE06's gap was 1 to 1.5 eV narrower than the measured one, and we have no test on its other compounds.", "The remaining notes are on the crystal's structure and ground state.", "r²SCAN can make the volume of a compound of divalent Eu 5% too small.", "r²SCAN puts europium's filled 4f states too high, so the real gap may be much wider than r²SCAN's.", "With spin–orbit coupling a gap in r²SCAN+rVV10 is usually too narrow, so it needn't be nearer the real one than the gap without.", "r²SCAN+rVV10 can choose the wrong magnetic order, or give one to a crystal that really has none."], "caution": "Some of these results are doubtful; see the notes after them.", "structure": {"cell": {"a": 8.128, "b": 4.646, "c": 9.375}, "sites": [["Eu", "4c", 0.2165, 0.25, 0.1227], ["I", "4c", 0.4741, 0.25, 0.8312], ["Cl", "4c", 0.3566, 0.25, 0.4359]], "relaxed_in": "r²SCAN+rVV10", "starting_structure": "a calculated one from the Materials Project"}, "values": {"refractive_index_at_long_wavelengths": 2.0, "electronic_permittivity": 3.99, "refractive_index_at_589_nm": 2.05, "refractive_index_at_589_nm_by_polarisation": {"along a": 2.05, "along b": 2.07, "along c": 2.03}, "birefringence_at_long_wavelengths": 0.03, "birefringence_at_589_nm": 0.035, "abbe_number": 25, "onset_of_direct_absorption_at_1_per_μm_eV": 3.28, "onset_above_band_gap_eV": 0.17, "onset_of_direct_absorption_at_10_per_μm_eV": 4.12, "direct_absorption_at_589_nm_per_μm": 0, "efficiency_of_an_ideal_solar_cell_0.5_μm_thick_by_direct_absorption_percent": 2.2}, "ground_state": {"method": "r²SCAN+rVV10", "program": "dft", "energy_above_hull_meV_per_atom": 0, "magnetic_order": "ferromagnetic"}, "notes_on_the_results": {"notes": ["Every transition is moved up by 2.02 eV, which makes the least direct gap 3.11 eV, as in HSE06. That is also its band gap.", "The transition across r²SCAN+rVV10's least direct gap, at Γ, is weak: its Kane energy 2|p|²/m is 0.20 eV, as a mean over polarisations (0.17 along a, 0.30 along b and 0.12 along c). That is summed over the 22 transitions within about 0.03 eV of the lowest. No transition at that point up to 3.0 eV higher has a mean Kane energy of 1 eV.", "Some polarisation reaches 1 per μm at 3.20 eV, and at 3.48 eV all of them do, a spread of 0.28 eV. By axis, it is first reached at 3.32 eV along a, 3.20 eV along b and 3.48 eV along c.", "Up to 10 eV, the mean ε₂, smoothed by 0.1 eV, has peaks of 1.6 at 4.6 eV and 8.9 at 8.5 eV.", "Sunlight (AM1.5G) offers 1.3 mA/cm² above the band gap of 3.11 eV, of which a film 500 nm thick on a mirror, with no reflection at its front, absorbs 0.9. With only the radiative loss of a perfect absorber with that gap, a film's efficiency would be 2.2%. That is as uncertain as the absorption near the edge.", "The shift exceeds the gap that it corrects, so the strength of the absorption near the edge is uncertain. Where that absorption is strong, the index is uncertain too, even at long wavelengths. In a magnet one shift for all transitions is crude, and those within an ion's own shell, which colour many such crystals, are missing. If p, d or f levels of I form a band edge, spin–orbit coupling mixes them, which can brighten a weak or forbidden transition, though not one that parity forbids, and can shrink the spread between polarisations. r²SCAN+rVV10 misplaces the f levels of Eu, so the transitions from or to them are unreliable."]}, "run_times": {"this_property": ["HSE06 single point with band energies (12 atoms, 45 k-points, bands at 8 k-points, spin-polarised): 98 s on 16 vCPUs (Intel Xeon).", "r²SCAN+rVV10 single point with independent-particle optics (12 atoms, 112 k-points, 56-point k-mesh for the optics, 207 bands, k·p interpolation between the k-points, spin-polarised): 47 s on 16 vCPUs (AMD EPYC).", "r²SCAN+rVV10 single point with independent-particle optics (12 atoms, 112 k-points, 1 k-point for the optics, 68 empty bands, spin-polarised): 88 s on 16 vCPUs (Intel Xeon).", "Together these used 62 vCPU-minutes."]}}